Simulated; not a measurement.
{"formula": "Ba3SnO4", "space_group": "Pmn2_1", "property": "Raman spectrum", "method": {"name": "harmonic modes at Γ, from force constants, Born charges and Raman tensors by perturbation theory in r²SCAN, with Placzek's formula for a powder's areas at 532 nm and 300 K, off resonance", "program": "The DFT code, with our own scripts for the modes, their symmetries and their areas", "known_error": "In our tests on 40 insulators, half of 110 measured Raman lines were met within 1.4%, and nine in ten within 7%; none of those crystals had an imaginary mode at Γ."}, "notes": ["Strongest means of largest area. Widths aren't calculated, and a narrow line may stand taller.", "A mode whose frequency is imaginary or zero has no Raman strength.", "Only a few kinds of bond are examined in naming a mode's motion, so it may also stretch others.", "A negative frequency is an imaginary one.", "Stability away from Γ wasn't calculated.", "The values leave out spin–orbit coupling.", "The remaining notes are on the crystal's structure and ground state.", "The gap in r²SCAN is typically 20 to 30% too narrow, by our tests."], "caution": "Some of these results are doubtful; see the notes after them.", "structure": {"cell": {"a": 10.451, "b": 5.561, "c": 5.574}, "sites": [["Ba", "2a", 0, 0.2431, 0], ["Ba", "4b", 0.2506, 0.7486, 0.0081], ["Sn", "2a", 0, 0.7514, 0.5087], ["O", "2a", 0, 0.1163, 0.4806], ["O", "2a", 0, 0.7357, 0.8742], ["O", "4b", 0.2491, 0.2394, 0.022]], "relaxed_in": "r²SCAN", "starting_structure": "a calculated one from the Alexandria database"}, "values": {"lines_allowed_by_symmetry": 45, "strongest_line_cm-1": null, "strongest_line_percent_of_area": null, "strongest_line_efficiency_1e-9_per_cm_per_sr": null, "total_efficiency_1e-9_per_cm_per_sr": null, "lines": [{"frequency_cm-1": -136, "symmetry": "B1", "area_percent_of_strongest": null, "kinetic_energy_and_motion": "O 58%, Sn 40%"}, {"frequency_cm-1": -119, "symmetry": "A2", "area_percent_of_strongest": null, "kinetic_energy_and_motion": "O 51%, Sn 48%"}, {"frequency_cm-1": 54, "symmetry": "A1", "area_percent_of_strongest": null, "kinetic_energy_and_motion": "Ba 88%"}, {"frequency_cm-1": 55, "symmetry": "B2", "area_percent_of_strongest": null, "kinetic_energy_and_motion": "Ba 88%"}, {"frequency_cm-1": 60, "symmetry": "A1", "area_percent_of_strongest": null, "kinetic_energy_and_motion": "Sn 50%, O 29%, Ba 21%"}, {"frequency_cm-1": 60, "symmetry": "B1", "area_percent_of_strongest": null, "kinetic_energy_and_motion": "Ba 93%"}, {"frequency_cm-1": 62, "symmetry": "A2", "area_percent_of_strongest": null, "kinetic_energy_and_motion": "Ba 95%"}, {"frequency_cm-1": 67, "symmetry": "B2", "area_percent_of_strongest": null, "kinetic_energy_and_motion": "Sn 56%, O 30%"}, {"frequency_cm-1": 74, "symmetry": "A2", "area_percent_of_strongest": null, "kinetic_energy_and_motion": "Ba 89%"}, {"frequency_cm-1": 87, "symmetry": "B2", "area_percent_of_strongest": null, "kinetic_energy_and_motion": "Ba 92%"}, {"frequency_cm-1": 88, "symmetry": "A1", "area_percent_of_strongest": null, "kinetic_energy_and_motion": "Ba 92%"}, {"frequency_cm-1": 90, "symmetry": "A1", "area_percent_of_strongest": null, "kinetic_energy_and_motion": "Ba 53%, Sn 32%, O 15%"}, {"frequency_cm-1": 91, "symmetry": "B2", "area_percent_of_strongest": null, "kinetic_energy_and_motion": "Ba 49%, Sn 36%, O 15%"}, {"frequency_cm-1": 103, "symmetry": "A1", "area_percent_of_strongest": null, "kinetic_energy_and_motion": "Ba 55%, O 30%"}, {"frequency_cm-1": 105, "symmetry": "A2", "area_percent_of_strongest": null, "kinetic_energy_and_motion": "Ba 55%, Sn 24%, O 22%"}, {"frequency_cm-1": 105, "symmetry": "B2", "area_percent_of_strongest": null, "kinetic_energy_and_motion": "O 63%, Ba 24%"}, {"frequency_cm-1": 109, "symmetry": "A1", "area_percent_of_strongest": null, "kinetic_energy_and_motion": "O 48%, Ba 31%, Sn 21%"}, {"frequency_cm-1": 112, "symmetry": "A2", "area_percent_of_strongest": null, "kinetic_energy_and_motion": "Ba 99%"}, {"frequency_cm-1": 112, "symmetry": "B1", "area_percent_of_strongest": null, "kinetic_energy_and_motion": "Ba 96%"}, {"frequency_cm-1": 118, "symmetry": "B2", "area_percent_of_strongest": null, "kinetic_energy_and_motion": "Ba 69%, O 18%"}, {"frequency_cm-1": 129, "symmetry": "A1", "area_percent_of_strongest": null, "kinetic_energy_and_motion": "Ba 83%"}, {"frequency_cm-1": 130, "symmetry": "B2", "area_percent_of_strongest": null, "kinetic_energy_and_motion": "Ba 85%"}, {"frequency_cm-1": 131, "symmetry": "B1", "area_percent_of_strongest": null, "kinetic_energy_and_motion": "Ba 56%, O 24%, Sn 20%"}, {"frequency_cm-1": 142, "symmetry": "A2", "area_percent_of_strongest": null, "kinetic_energy_and_motion": "Ba 46%, O 42%"}, {"frequency_cm-1": 144, "symmetry": "B1", "area_percent_of_strongest": null, "kinetic_energy_and_motion": "Ba 69%, O 24%"}, {"frequency_cm-1": 160, "symmetry": "A2", "area_percent_of_strongest": null, "kinetic_energy_and_motion": "O 91%"}, {"frequency_cm-1": 161, "symmetry": "B1", "area_percent_of_strongest": null, "kinetic_energy_and_motion": "O 89%"}, {"frequency_cm-1": 168, "symmetry": "B2", "area_percent_of_strongest": null, "kinetic_energy_and_motion": "O 91%"}, {"frequency_cm-1": 172, "symmetry": "B1", "area_percent_of_strongest": null, "kinetic_energy_and_motion": "O 93%"}, {"frequency_cm-1": 173, "symmetry": "A1", "area_percent_of_strongest": null, "kinetic_energy_and_motion": "O 88%"}, {"frequency_cm-1": 179, "symmetry": "A2", "area_percent_of_strongest": null, "kinetic_energy_and_motion": "O 87%"}, {"frequency_cm-1": 191, "symmetry": "A1", "area_percent_of_strongest": null, "kinetic_energy_and_motion": "O 95%"}, {"frequency_cm-1": 193, "symmetry": "B2", "area_percent_of_strongest": null, "kinetic_energy_and_motion": "O 96%"}, {"frequency_cm-1": 256, "symmetry": "A2", "area_percent_of_strongest": null, "kinetic_energy_and_motion": "O 98%; turns SnO₂ groups"}, {"frequency_cm-1": 275, "symmetry": "A1", "area_percent_of_strongest": null, "kinetic_energy_and_motion": "O 82%, Sn 18%; bends SnO₂ groups"}, {"frequency_cm-1": 277, "symmetry": "B2", "area_percent_of_strongest": null, "kinetic_energy_and_motion": "O 81%, Sn 18%; bends SnO₂ groups"}, {"frequency_cm-1": 285, "symmetry": "B1", "area_percent_of_strongest": null, "kinetic_energy_and_motion": "O 94%; turns SnO₂ groups"}, {"frequency_cm-1": 286, "symmetry": "A1", "area_percent_of_strongest": null, "kinetic_energy_and_motion": "O 100%"}, {"frequency_cm-1": 310, "symmetry": "B1", "area_percent_of_strongest": null, "kinetic_energy_and_motion": "O 100%; turns SnO₂ groups"}, {"frequency_cm-1": 363, "symmetry": "A2", "area_percent_of_strongest": null, "kinetic_energy_and_motion": "O 94%; turns SnO₂ groups"}, {"frequency_cm-1": 365, "symmetry": "B2", "area_percent_of_strongest": null, "kinetic_energy_and_motion": "O 95%"}, {"frequency_cm-1": 458, "symmetry": "A1", "area_percent_of_strongest": null, "kinetic_energy_and_motion": "O 85%, Sn 15%; stretches Sn–O antisymmetrically"}, {"frequency_cm-1": 470, "symmetry": "B2", "area_percent_of_strongest": null, "kinetic_energy_and_motion": "O 85%; stretches Sn–O antisymmetrically"}, {"frequency_cm-1": 510, "symmetry": "B2", "area_percent_of_strongest": null, "kinetic_energy_and_motion": "O 90%; stretches Sn–O symmetrically"}, {"frequency_cm-1": 513, "symmetry": "A1", "area_percent_of_strongest": null, "kinetic_energy_and_motion": "O 90%; stretches Sn–O symmetrically"}], "optical_modes_by_where_symmetry_allows_them": {"Raman": "10A2", "Raman and infrared": "13A1 + 9B1 + 13B2"}, "mean_electronic_permittivity": 4.57}, "ground_state": {"method": "r²SCAN", "program": "dft", "energy_above_hull_meV_per_atom": 74, "magnetic_order": "none"}, "notes_on_the_results": {"notes": ["By the unsettled areas, the line of largest area above 50 cm⁻¹, at 286 cm⁻¹ and of symmetry A1, has an efficiency of 186 × 10⁻⁹ per cm and steradian, and 25% of the area of all the transverse lines above 50 cm⁻¹. Together, they have 749 × 10⁻⁹ per cm and steradian.", "No strongest line or area counts as a value, since the structure is unstable as calculated.", "In the vibration at 286 cm⁻¹, with the largest move of an atom taken as 0.1 Å, the first-order changes of length include −0.02 to +0.10 Å for Ba–O (2.61 to 2.98 Å long, and changing most at 2.61).", "For the three strongest lines by the unsettled areas, the sites with at least 15% of the kinetic energy are: O3 (96%) in the A1 line at 286 cm⁻¹; O1 (47%) and O2 (42%) in the A1 line at 513 cm⁻¹; O2 (45%), O1 (40%) and Sn (15%) in the A1 line at 458 cm⁻¹. An element's sites are numbered in the structure's order.", "With a least direct gap of only 3.03 eV in r²SCAN, the Raman strengths are rough, and in our test a gap of 1.2 eV gave ZnO the wrong strongest line. They grow fast as a gap narrows, so any error in the gap shows in them, and a laser of 2.33 eV that is near the real gap, or above it, gives other strengths, by resonance.", "An imaginary frequency means that in r²SCAN the crystal would distort along that vibration. Moving the atoms along the vibration at 136i cm⁻¹ would lower the space group to Pc.", "Polar modes are given at their transverse frequencies, with only the Raman area that is scattered within about 15 cm⁻¹ of those. Their longitudinal and oblique waves scatter at other frequencies, up to 558 cm⁻¹, and are left out of the lines, the total and the shares.", "The remaining notes are on the crystal's structure and ground state.", "The crystal's relaxation moved far from the starting structure."]}, "run_times": {"this_property": ["r²SCAN DFPT Γ-point phonons, permittivity and Born charges with their ground state (16 atoms, 36 k-points, further k-points of its own for the field's response): 74 s on 16 vCPUs (AMD EPYC).", "r²SCAN DFPT Raman tensors and χ⁽²⁾ with their ground state (16 atoms, 18 k-points, 196-point k-mesh for the density and further k-points of its own for the field's response): 3.4 min on 16 vCPUs (AMD EPYC).", "Together these used 74 vCPU-minutes."]}}